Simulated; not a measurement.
{"material": "amorphous Y₀.₆In₀.₄O₁.₅ on 4H-SiC", "family": "amorphous insulators on GaN and silicon carbide", "design": {"channel": "4H-SiC", "host": "Y", "guest": "In", "share": 0.4, "nitrogen": 0}, "what": "one cell of amorphous Y₀.₆In₀.₄O₁.₅", "formula": "In17Y25O63", "method": "Quenched from the melt with the learned potential PET-MAD, which also gave the vibrations, and relaxed with its cell in r²SCAN (our DFT code). The gap with vibrations is from one snapshot, so its difference from the gap at rest is noisy. A gap is at Γ. It passes over one filled level for every 20 anions, and up to as many empty ones that are spread over fewer than ten atoms. The optical permittivity is from r²SCAN in VASP.", "check_against_measurements": {"summary": "Barriers for holes were compared with 18 photoemission values from three groups, mostly of simple oxides on GaN. A change of insulator within one group's values was 0.63 eV off, against 1.03 eV for predicting no change, but among the metal oxides alone it was hardly better than predicting no change. Barriers for electrons failed the same check (1.6 eV off, no better than no change), and oxynitrides, the interface's own dipole and the other properties are unchecked.", "properties": {"barrier for holes": {"bar": "missed, with an error in a change of 0.63 eV, where 0.5 was allowed and predicting no change gives 1.03", "least_change_taken_as_resolved": "0.65 eV"}}, "failed": {"barrier for electrons": "an error in a change of 1.63 eV, against a bar of 0.50 and 1.60 for predicting no change"}}, "known_limit": "Against 12 measured cases on GaN and SiC, ten of this method's conduction edges were within about 0.8 eV, as often high as low. MgO's was about 3 eV too low, and that of an oxide of Al and Ti 1.5 eV too high. So a change in the barrier for electrons between insulators was no better than predicting none.", "caveats": ["By our own rule, a cell is partly crystallised if its cations' strongest Bragg peak is over half a perfect crystal's. Glassy ones have 0.15 to 0.4 of it, and some lie between.", "The hybrid's gaps of these glasses can miss those of real films by about 2 eV either way. Silica's is 9.9 eV against a measured 8.9 (Afanas'ev and Stesmans, 2000), and MgO's barriers on GaN are 2.3 eV for holes and 0.1 for electrons, against a measured 1.2 and 2.8 (Supardan and colleagues, 2019)."], "quench_ps": 13.8, "partly_crystallised": false, "density_g_cm3": 5.586, "optical_permittivity_zz": 3.873, "gap_ev": {"r2scan": 2.785, "hse06": 3.771, "dielectric_dependent_pbe0": 4.579, "dielectric_dependent_pbe0_with_vibrations": 4.236}, "cations": {"In": {"anions_around": 5.118, "median_bond_angstrom": 2.144}, "Y": {"anions_around": 6.08, "median_bond_angstrom": 2.292}}, "largest_force_left_ev_angstrom": 0.044, "structure_from_learned_potential": {"lattice_angstrom": [[11.592, 0.0, 0.0], [0.0, 11.592, 0.0], [0.0, 0.0, 11.592]], "sites_fractional": [["In", 0.8252, 0.0558, 0.2251], ["O", 0.3319, 0.2938, 0.8651], ["O", 0.5877, 0.6581, 0.517], ["In", 0.9233, 0.4788, 0.7072], ["Y", 0.0812, 0.0918, 0.3448], ["O", 0.6795, 0.3664, 0.4412], ["O", 0.8481, 0.8877, 0.1528], ["Y", 0.7182, 0.7577, 0.1313], ["O", 0.7395, 0.4492, 0.154], ["O", 0.5136, 0.4378, 0.907], ["O", 0.3057, 0.5283, 0.7658], ["O", 0.4114, 0.9307, 0.7495], ["O", 0.9081, 0.0164, 0.3759], ["O", 0.3502, 0.7237, 0.5339], ["Y", 0.2578, 0.8403, 0.384], ["In", 0.811, 0.9811, 0.5243], ["Y", 0.6495, 0.0712, 0.0174], ["O", 0.056, 0.5357, 0.5886], ["In", 0.6492, 0.4883, 0.57], ["Y", 0.13, 0.3836, 0.4674], ["O", 0.1626, 0.9844, 0.472], ["In", 0.1793, 0.3948, 0.8123], ["Y", 0.3409, 0.1007, 0.8191], ["Y", 0.767, 0.2224, 0.7734], ["O", 0.8016, 0.568, 0.8223], ["O", 0.7239, 0.0355, 0.8407], ["O", 0.5859, 0.7968, 0.2714], ["Y", 0.4253, 0.5739, 0.4238], ["O", 0.4609, 0.4357, 0.2869], ["O", 0.2436, 0.5344, 0.4407], ["O", 0.4278, 0.1928, 0.6531], ["O", 0.8352, 0.7919, 0.5303], ["In", 0.2626, 0.0465, 0.1352], ["In", 0.2087, 0.6348, 0.613], ["O", 0.812, 0.5623, 0.5838], ["Y", 0.1571, 0.3308, 0.0921], ["O", 0.0228, 0.2151, 0.479], ["O", 0.2428, 0.2014, 0.4032], ["O", 0.1008, 0.7191, 0.0055], ["Y", 0.9571, 0.6432, 0.4511], ["In", 0.5116, 0.8569, 0.8758], ["O", 0.6375, 0.9186, 0.4853], ["In", 0.4563, 0.2798, 0.0007], ["Y", 0.385, 0.5733, 0.9468], ["Y", 0.3025, 0.097, 0.5425], ["Y", 0.1923, 0.8431, 0.8975], ["O", 0.8057, 0.6667, 0.3044], ["In", 0.8859, 0.9593, 0.8317], ["O", 0.8945, 0.313, 0.6568], ["O", 0.8491, 0.6403, 0.0588], ["Y", 0.4863, 0.8332, 0.5989], ["Y", 0.0184, 0.8161, 0.1455], ["In", 0.8375, 0.3023, 0.0883], ["Y", 0.7648, 0.7136, 0.6991], ["O", 0.632, 0.3453, 0.6914], ["O", 0.1891, 0.3834, 0.2752], ["O", 0.895, 0.7833, 0.8104], ["O", 0.0404, 0.6539, 0.2579], ["O", 0.1897, 0.0508, 0.6962], ["O", 0.1025, 0.1459, 0.1522], ["O", 0.946, 0.9859, 0.6478], ["O", 0.5918, 0.8824, 0.0295], ["O", 0.4935, 0.1168, 0.926], ["O", 0.6067, 0.2549, 0.0902], ["O", 0.0223, 0.9383, 0.9588], ["O", 0.9839, 0.4049, 0.117], ["O", 0.3644, 0.7666, 0.959], ["O", 0.1629, 0.7728, 0.7276], ["Y", 0.0411, 0.1762, 0.6706], ["O", 0.7444, 0.1471, 0.5617], ["O", 0.3977, 0.9511, 0.4708], ["Y", 0.5773, 0.2312, 0.5381], ["Y", 0.5304, 0.9949, 0.3313], ["O", 0.2513, 0.013, 0.9628], ["O", 0.9368, 0.136, 0.8229], ["Y", 0.6889, 0.502, 0.9684], ["O", 0.1095, 0.7561, 0.4897], ["O", 0.0415, 0.5073, 0.8384], ["O", 0.5022, 0.1892, 0.3683], ["O", 0.6525, 0.0432, 0.2066], ["O", 0.952, 0.4534, 0.3866], ["O", 0.8542, 0.1249, 0.0576], ["O", 0.385, 0.9456, 0.2182], ["In", 0.9593, 0.6456, 0.9164], ["Y", 0.6243, 0.3336, 0.2585], ["O", 0.7738, 0.3345, 0.9222], ["O", 0.1745, 0.3131, 0.6503], ["Y", 0.8557, 0.2945, 0.4493], ["O", 0.8101, 0.2402, 0.2701], ["In", 0.6961, 0.7558, 0.4115], ["O", 0.5946, 0.7649, 0.7488], ["In", 0.0954, 0.8928, 0.6137], ["In", 0.0275, 0.1156, 0.9819], ["Y", 0.4477, 0.7808, 0.1397], ["In", 0.3539, 0.293, 0.2997], ["O", 0.3386, 0.6947, 0.2719], ["O", 0.2647, 0.4935, 0.0621], ["O", 0.3341, 0.2235, 0.1302], ["O", 0.109, 0.2644, 0.921], ["In", 0.8974, 0.5307, 0.2146], ["O", 0.1467, 0.924, 0.2348], ["O", 0.4719, 0.4402, 0.5521], ["Y", 0.2063, 0.5654, 0.2357], ["Y", 0.44, 0.3782, 0.7294], ["O", 0.5606, 0.6407, 0.0447]]}, "structure_after_r2scan": {"lattice_angstrom": [[11.868, 0.03, 0.047], [0.03, 11.308, 0.279], [0.047, 0.279, 11.485]], "sites_fractional": [["In", 0.8179, 0.0597, 0.235], ["O", 0.3226, 0.2787, 0.8508], ["O", 0.5836, 0.654, 0.5198], ["In", 0.9325, 0.4749, 0.7066], ["Y", 0.0764, 0.0911, 0.3468], ["O", 0.6867, 0.3574, 0.4348], ["O", 0.8236, 0.8903, 0.1752], ["Y", 0.7076, 0.753, 0.1302], ["O", 0.7474, 0.446, 0.147], ["O", 0.5008, 0.4362, 0.8837], ["O", 0.3074, 0.5303, 0.7567], ["O", 0.4333, 0.929, 0.7513], ["O", 0.9079, 0.0175, 0.3831], ["O", 0.352, 0.7246, 0.5292], ["Y", 0.2615, 0.8361, 0.381], ["In", 0.8132, 0.9752, 0.5328], ["Y", 0.6567, 0.1165, 0.0195], ["O", 0.0531, 0.5402, 0.583], ["In", 0.655, 0.4811, 0.5618], ["Y", 0.1308, 0.3924, 0.46], ["O", 0.1746, 0.9872, 0.4662], ["In", 0.1821, 0.3968, 0.8195], ["Y", 0.3429, 0.0869, 0.8107], ["Y", 0.7706, 0.2162, 0.763], ["O", 0.8035, 0.5426, 0.8439], ["O", 0.7241, 0.0257, 0.8442], ["O", 0.5813, 0.797, 0.2719], ["Y", 0.4221, 0.5698, 0.4176], ["O", 0.4761, 0.436, 0.2826], ["O", 0.2682, 0.5077, 0.489], ["O", 0.425, 0.188, 0.6476], ["O", 0.8308, 0.788, 0.5369], ["In", 0.2526, 0.0411, 0.1356], ["In", 0.212, 0.6295, 0.6171], ["O", 0.8109, 0.5544, 0.5912], ["Y", 0.1533, 0.3345, 0.1009], ["O", 0.0274, 0.2134, 0.4823], ["O", 0.2332, 0.2191, 0.3896], ["O", 0.0898, 0.6992, 0.0268], ["Y", 0.9588, 0.6511, 0.4521], ["In", 0.5753, 0.918, 0.8558], ["O", 0.6397, 0.926, 0.4768], ["In", 0.4295, 0.2803, 0.9916], ["Y", 0.3898, 0.5836, 0.9257], ["Y", 0.3108, 0.105, 0.5232], ["Y", 0.1784, 0.8298, 0.9139], ["O", 0.7994, 0.6609, 0.3149], ["In", 0.8915, 0.9481, 0.8334], ["O", 0.8981, 0.3091, 0.6563], ["O", 0.864, 0.6687, 0.0815], ["Y", 0.4888, 0.8277, 0.5969], ["Y", 0.9926, 0.8171, 0.1505], ["In", 0.8599, 0.308, 0.086], ["Y", 0.7707, 0.6999, 0.7115], ["O", 0.6318, 0.3351, 0.6923], ["O", 0.2015, 0.4277, 0.2606], ["O", 0.8952, 0.7687, 0.8231], ["O", 0.0409, 0.6583, 0.2665], ["O", 0.1992, 0.0498, 0.6882], ["O", 0.0983, 0.1487, 0.156], ["O", 0.9541, 0.9777, 0.6512], ["O", 0.5955, 0.895, 0.0341], ["O", 0.4995, 0.1165, 0.9216], ["O", 0.5777, 0.2973, 0.0761], ["O", 0.0147, 0.9271, 0.972], ["O", 0.9869, 0.4327, 0.1005], ["O", 0.3179, 0.7382, 0.0082], ["O", 0.1759, 0.7709, 0.7377], ["Y", 0.0486, 0.1754, 0.6723], ["O", 0.7477, 0.1414, 0.5725], ["O", 0.4032, 0.9514, 0.4657], ["Y", 0.5775, 0.225, 0.5392], ["Y", 0.527, 0.9961, 0.3238], ["O", 0.2385, 0.0105, 0.9608], ["O", 0.9388, 0.1265, 0.8254], ["Y", 0.6623, 0.4679, 0.9703], ["O", 0.1133, 0.7582, 0.4944], ["O", 0.047, 0.5147, 0.8322], ["O", 0.4858, 0.1858, 0.3784], ["O", 0.6474, 0.1024, 0.2137], ["O", 0.9518, 0.4531, 0.3879], ["O", 0.8642, 0.124, 0.0656], ["O", 0.3815, 0.9453, 0.2169], ["In", 0.9516, 0.6179, 0.9377], ["Y", 0.6289, 0.3203, 0.2551], ["O", 0.7536, 0.2914, 0.9354], ["O", 0.1654, 0.3209, 0.6553], ["Y", 0.8609, 0.2909, 0.4529], ["O", 0.8301, 0.246, 0.269], ["In", 0.6936, 0.7574, 0.4147], ["O", 0.6148, 0.7814, 0.7453], ["In", 0.1086, 0.8937, 0.6164], ["In", 0.0298, 0.1102, 0.9851], ["Y", 0.4471, 0.7837, 0.1313], ["In", 0.3538, 0.3106, 0.292], ["O", 0.3329, 0.6895, 0.2674], ["O", 0.2662, 0.4764, 0.0209], ["O", 0.3236, 0.2221, 0.1325], ["O", 0.0965, 0.2726, 0.9314], ["In", 0.8961, 0.534, 0.2236], ["O", 0.139, 0.9175, 0.2318], ["O", 0.4882, 0.4233, 0.538], ["Y", 0.2004, 0.6058, 0.1664], ["Y", 0.431, 0.3762, 0.7133], ["O", 0.5562, 0.6364, 0.0352]]}, "run_times": ["r²SCAN and HSE06 on the channel's crystal in our DFT code (8 atoms): 8 s on 16 vCPUs (Intel Xeon).", "melt, quench and vibrations of the glass with PET-MAD, 6 runs (105 atoms): 2,393 to 2,905 s each on 4 vCPUs (AMD EPYC).", "r²SCAN relaxation of the glass in our DFT code, 6 runs (105 atoms): 129 to 949 s each on 16 vCPUs (AMD EPYC, Intel Xeon).", "levels of the glass in our DFT code, once with HSE06 and twice with dielectric-dependent PBE0, 6 runs (105 atoms): 216 to 539 s each on 16 vCPUs (AMD EPYC, Intel Xeon).", "melt and quench of the insulator on the channel with PET-MAD, 10 runs (280 atoms): 913 to 1,660 s each on 16 vCPUs (AMD EPYC, Intel Xeon).", "r²SCAN relaxation of the stack in our DFT code, 10 runs (376 atoms): 301 to 794 s each on 16 vCPUs (Intel Xeon)."]}